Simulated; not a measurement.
{"formula": "Pd2ZrSn", "space_group": "Fm-3m", "property": "a structure, formation energy and energy above competing phases from up to four learned potentials", "method": {"name": "a look by learned potentials, starting from the crystal as relaxed in r²SCAN", "program": "UPET 0.3.1; MACE 0.3.16; ASE 3.30", "run_in": "the learned potential PET-MAD", "as_run": ["Learned potentials relaxed the crystal again, with its symmetry kept, so the structure and all values here come from their relaxations and not from DFT's. They give no moments and no gap. This is PET-MAD's structure."], "in_general": "Up to four learned potentials, and not DFT, relax the crystal, its elements and its likeliest competing phases: PET-MAD 1.6 and PET-OMATPES, which learned r²SCAN, and PET-OMat and MACE-MPA-0, which learned PBE. The first that suits it gives the values. None has dispersion or tells magnetic orders apart. For nine in ten dense, nonmagnetic crystals, volume was within 1% of r²SCAN's, and energy above competing phases within 25 meV per atom. ASE relaxes each structure, and our own scripts compare their energies. A gas is taken as a solid, with a fixed correction to r²SCAN's gas in the potentials that learned that functional."}, "notes": ["potential | learned from | space group | volume (Å³ per atom) | formation energy (eV per atom) | height above the lowest mixture (meV per atom)", "Fixed settings of the potentials' relaxations of a crystal and its competing phases, unless a run says otherwise: BFGS moves the atoms and the cell together, in steps of up to 0.15 Å, until the forces are under 0.003 eV/Å or ten energies in a row lie within 0.04 meV per atom. It stops after 300 steps, or fewer in a cell of over 20 atoms, and has then settled only if its energy moved by under 2 meV per atom in the last fifth of those steps."], "values": {"volume_in_a_learned_potential_at_its_own_relaxed_structure_in_Å³_per_atom": 17.85, "formation_energy_in_a_learned_potential_at_its_own_relaxed_structures_in_eV_per_atom": -0.748, "energy_above_competing_phases_in_a_learned_potential_at_its_own_relaxed_structures_in_meV_per_atom": 45}, "structure": {"cell": {"a": 6.593}, "sites": [["Pd", "8c", 0.25, 0.25, 0.25], ["Zr", "4a", 0, 0, 0], ["Sn", "4b", 0.5, 0.5, 0.5]], "relaxed_in": "r²SCAN", "starting_structure": "a calculated one from the Materials Cloud three-dimensional crystals database, as copied in the data set Massive Atomic Diversity"}, "notes_on_the_results": {"notes": ["Learned potentials relaxed the crystal again, with its symmetry kept, so the structure and all values here come from their relaxations and not from DFT's. They give no moments and no gap. This is PET-MAD's structure.", "Relaxed Pd₂ZrSn: space group Fm-3m, 4 atoms in the primitive cell, 17.85 Å³ per atom, 9.83 g/cm³", "{\"group\": \"Fm-3m\", \"cell\": {\"a\": 6.586}, \"sites\": [[\"Pd\", \"8c\", 0.25, 0.25, 0.25], [\"Zr\", \"4a\", 0, 0, 0], [\"Sn\", \"4b\", 0.5, 0.5, 0.5]]}", "Neighbours: Pd has 4 Sn at 2.85 Å, 4 Zr at 2.85 Å and 6 Pd at 3.29 Å. Zr has 8 Pd at 2.85 Å and 6 Sn at 3.29 Å. Sn has 8 Pd at 2.85 Å and 6 Zr at 3.29 Å.", "PET-MAD | r²SCAN | Fm-3m | 17.85 | −0.748 | 45", "PET-OMATPES | r²SCAN | Fm-3m | 18.00 | −0.756 | 46", "PET-OMat | PBE | Fm-3m | 18.25 | −0.727 | 32", "MACE-MPA-0 | PBE | Fm-3m | 18.23 | −0.737 | 9", "Each potential's energies are on its own scale. It relaxed the elements too, and the listed phases that were likeliest to compete: 16 compounds of other formulas. In PET-MAD the energy above these competing phases is 45 meV per atom, which is the height above the mixture.", "In PET-MAD, the lowest mixture is 50% ZrPdSn (from the Materials Project, space group F-43m), 33% ZrPd₃ (space group P6_3/mmc) and 17% PdSn (from the Materials Project, space group Pnma), by atoms. In PET-OMATPES, PET-OMat and MACE-MPA-0, it is 50% ZrPdSn (from the Materials Project, space group F-43m), 33% ZrPd₃ (from the Materials Project, space group P6_3/mmc) and 17% PdSn (from the Materials Project, space group Pnma), by atoms.", "Relaxing the crystal took 2 steps in PET-MAD, 2 steps in PET-OMATPES (from PET-MAD's result), 2 steps in PET-OMat and 3 steps in MACE-MPA-0."]}, "run_times": {"this_calculation": ["The learned potentials MACE-MPA-0, PET-MAD, PET-OMat and PET-OMATPES, relaxation in each, 22 runs: from 16 s (4 atoms) to 64 s (66 atoms) on 4 vCPUs, summing to 11 min."]}}